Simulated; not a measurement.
{"formula": "CaZnF4", "space_group": "I4_1/a", "property": "band gap under pressure", "method": {"name": "r²SCAN, from cells of slightly less and more volume with the shape and atoms relaxed, at 0 K", "program": "dft", "known_error": "In our tests of r²SCAN on nine mostly stiff crystals without moments, the gap's dE/d ln V was on average 1.0 eV from the measured one and its dE/dP 7 meV per GPa, though a soft crystal's error per GPa can be many times that."}, "notes": ["The remaining notes are on the crystal's structure and ground state.", "The gap of a halide in r²SCAN is typically 25 to 35% too narrow, by our tests."], "caution": "The crystal's structure or ground state is in some doubt; see the notes after the results.", "structure": {"origin_choice": 2, "cell": {"a": 5.256, "c": 10.988}, "sites": [["Ca", "4a", 0, 0.25, 0.125], ["Zn", "4b", 0, 0.25, 0.625], ["F", "16f", 0.1795, 0.0095, 0.2857]], "relaxed_in": "r²SCAN", "starting_structure": "a measured one from the Crystallography Open Database"}, "values": {"gap_slope_with_pressure_meV_per_GPa": 53.8, "gap_slope_with_log_volume_eV": -4.18, "least_direct_gap_slope_with_log_volume_eV": -4.27, "hydrostatic_bulk_modulus_GPa": 77.8}, "ground_state": {"method": "r²SCAN", "program": "dft", "energy_above_hull_meV_per_atom": 13, "band_gap_eV": 6.05, "magnetic_order": "none"}, "notes_on_the_results": {"notes": ["With 2% less and more volume (steps of 0.02 in ln V), and the shape and atoms relaxed, the pressure changes by +1.63 and −1.49 GPa, which is a bulk modulus of 77.8 GPa. Each 1% of volume changes a by 0.30% and c by 0.40%.", "The r²SCAN gap changes by +80 meV when squeezed and by −87 meV when stretched, so dE/d ln V is −4.18 eV and dE/dP is 53.8 meV per GPa.", "The least direct gap changes by +84 meV when squeezed and by −87 meV when stretched, so its dE/d ln V is −4.27 eV and its dE/dP is 54.9 meV per GPa.", "The remaining notes are on the crystal's structure and ground state.", "Learned potentials relaxed some other structures of this formula and put them higher, and DFT didn't calculate them, so one may still be lower."]}, "run_times": {"this_property": ["r²SCAN relaxation in a fixed cell, 5 runs (12 atoms, 245 k-points): from 5 s (1 step) to 10 s (4 steps) on 16 vCPUs (AMD EPYC), summing to 34 s.", "r²SCAN single point with band energies, 3 runs (12 atoms, 75 k-points): from 7 s (bands at 24 k-points) to 8 s (bands at 25 k-points) on 4 vCPUs (AMD EPYC), summing to 22 s.", "Together these used 11 vCPU-minutes."]}}